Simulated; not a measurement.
{"material": "amorphous SiO₂/largely crystalline HfO₂ with an oxide layer of 75% La and 25% Sn", "family": "dipole layers between amorphous silica and largely crystalline hafnia", "design": {"dopant": "Sn", "codopant": "La", "share": 75}, "added_cations_1e14_per_cm2": {"La": 5.44, "Sn": 1.81}, "method": "Learned potentials made this structure. NEP89 quenched the two films, and PET-MAD relaxed them, and then, with every mass set to 25 u, melted the middle of the stack at 5000 K, held it at 3200 K for 4.5 ps, cooled it to 1400 K in 9 ps and then to 100 K, and relaxed it. r²SCAN at 500 eV (PAW, Γ point, dipole correction) then relaxed it for up to 12 steps, towards 0.12 eV/Å. Atoms tagged 0 stayed where the potentials put them, and those tagged 2 moved as one body. The undoped stacks' and crystalline oxides' values were calculated beforehand in the DFT code, with the same PAW files. A threshold shift is the vacuum step of a blank, which is the same stack with a layer of HfO₂, less this stack's.", "check_against_measurements": "This method missed its check: for six elements, differences between mean shifts were 0.32 V off, where 0.25 was allowed and predicting no change gives 0.44. That supports a large change's direction, and not its size. The other quantities are unchecked. No measured shift was compared for Sn.", "limits": "There is no silicon channel, gate metal or fixed charge, and the layer was put at the interface by hand. The potentials have no explicit long-range electrostatics. PET-MAD's energies favour large dipoles more than r²SCAN's do, so it probably exaggerates differences between layers. The slab's free faces can set its gap. The melt's height is fixed by an assumed volume for each oxide, which the added thickness mostly repeats.", "note": "This is one small glass. Its step scatters from glass to glass by 0.6 to 1.2 V, depending on the layer, so only the mean of many is a prediction. A state's shares are as the DFT code divides it among the atoms, and another division would give other shares.", "zero_of_the_shifts": "The blank only adds HfO₂ to HfO₂, which should shift nothing, yet its vacuum step lies 0.26 ± 0.05 V from that of the stack with no layer, for an unknown cause. So the zero of these shifts is unsure by about that much, and those from the blank were mostly more negative than the measured ones.", "threshold_shift_of_all_cells_V": {"mean": -0.511, "standard_error": 0.065, "cells": 123, "mean_from_the_stack_with_no_layer": -0.237}, "r2SCAN": {"vacuum_step_hafnia_less_silica_eV": -0.439, "slab_gap_eV": 2.419, "highest_filled_state_shares": {"O": 0.95, "Si": 0.0, "Hf": 0.04, "La": 0.0, "Sn": 0.0}, "lowest_empty_state_shares": {"O": 0.58, "Si": 0.05, "Hf": 0.02, "La": 0.02, "Sn": 0.34}, "threshold_shift_V": -0.477, "largest_force_left_eV_per_angstrom": 0.11, "dopants": {"La": {"effective_coordination_number": 5.28, "oxygen_bond_angstrom": 2.41, "share_of_its_oxygens_on_Si": 0.41, "share_of_its_oxygens_on_Hf": 0.74}, "Sn": {"effective_coordination_number": 3.99, "oxygen_bond_angstrom": 1.946, "share_of_its_oxygens_on_Si": 0.62, "share_of_its_oxygens_on_Hf": 0.38}}, "Si_O_Si_bridges": 39, "oxygens_on_one_Si": 18, "O_O_bonds": 0}, "structure_from_the_learned_potentials": {"cell_angstrom": [10.5, 10.5, 30.0], "elements": "O O O O O O O O O O Si O O Si O Si O Si Si Si O O Si O Si Si O O O O O O O O O Si Si Si Si O O O O Si Si Si Si O O O O O O Si O Si Si Si O Si Si O O O Si O O O O O O O O O Hf O O Hf O O O O Hf Hf O Hf Hf O O O O O O O Hf Hf Hf O O O Hf O O O O Hf O O O O O Hf Hf O O O O Hf O O O Hf Hf O O Hf Hf O O O Hf O Hf O O Hf Hf O Hf O Hf O O O La La O O O La O La O O La O O O O O Sn O Sn La O", "tags": "111111010110011001101100110001111110100000001100101011010100010101000000212212122222111121121111122112211112221212222211212122112222211111212211111111111111111111111", "positions_angstrom": [[0.561, 2.76, 11.56], [1.676, 2.327, 18.843], [9.404, 10.259, 11.124], [1.274, 0.477, 10.276], [0.612, 4.444, 13.546], [2.376, 7.635, 12.351], [4.453, 9.65, 7.023], [4.475, 8.153, 13.872], [8.537, 1.467, 6.574], [8.319, 7.12, 10.755], [2.833, 6.109, 11.991], [7.376, 3.233, 5.261], [0.946, 4.693, 7.263], [2.924, 8.564, 13.594], [5.612, 0.057, 10.788], [6.876, 3.673, 9.184], [5.668, 2.308, 6.786], [8.09, 9.598, 17.921], [1.591, 2.058, 10.52], [7.638, 4.477, 6.302], [7.447, 4.731, 10.221], [6.959, 2.118, 9.706], [7.037, 1.801, 6.046], [3.736, 7.984, 9.082], [0.867, 1.153, 18.109], [10.345, 10.289, 9.821], [4.227, 7.091, 6.675], [0.634, 2.072, 6.854], [2.06, 8.692, 7.156], [1.69, 5.213, 11.279], [2.857, 10.097, 12.974], [4.043, 6.07, 10.902], [7.47, 9.079, 12.329], [8.21, 0.634, 13.602], [9.653, 4.984, 11.384], [10.15, 5.696, 7.287], [0.496, 4.336, 11.941], [1.544, 3.213, 7.592], [5.978, 0.838, 9.433], [6.539, 0.26, 5.669], [0.088, 8.867, 8.988], [5.784, 6.479, 8.652], [7.687, 3.846, 7.8], [4.573, 2.698, 7.912], [7.115, 7.63, 11.721], [4.829, 7.051, 9.857], [0.469, 8.68, 7.406], [9.09, 5.178, 6.161], [5.8, 7.883, 10.824], [5.279, 3.87, 8.827], [6.844, 6.573, 12.934], [10.352, 9.984, 6.631], [3.046, 2.131, 11.242], [8.83, 9.95, 12.636], [9.738, 0.863, 8.761], [1.864, 4.858, 14.526], [5.798, 6.813, 7.044], [8.78, 5.667, 10.225], [4.536, 1.378, 8.868], [9.944, 0.983, 7.161], [3.575, 8.362, 7.493], [4.654, 10.281, 15.878], [6.461, 5.6, 6.215], [5.005, 1.198, 13.471], [6.073, 9.755, 6.886], [7.178, 8.281, 17.734], [9.519, 5.755, 8.78], [6.605, 8.215, 6.734], [3.15, 3.108, 7.251], [6.627, 10.364, 8.302], [1.504, 2.949, 9.18], [10.481, 7.232, 6.889], [4.806, 1.382, 22.922], [10.234, 3.558, 16.195], [1.304, 8.103, 24.311], [1.301, 9.357, 22.728], [7.246, 2.8, 20.219], [6.553, 5.519, 23.211], [8.932, 6.426, 16.355], [1.306, 6.632, 22.923], [6.552, 4.144, 24.681], [8.3, 9.359, 22.728], [10.053, 5.52, 23.211], [4.806, 2.852, 24.313], [3.054, 10.492, 21.128], [1.242, 9.626, 20.634], [7.461, 6.325, 17.623], [9.8, 2.893, 20.542], [8.303, 6.634, 22.921], [9.126, 9.772, 16.698], [4.099, 2.184, 16.945], [1.307, 4.106, 22.731], [10.342, 8.049, 20.824], [1.069, 4.768, 18.877], [1.005, 6.617, 19.97], [1.328, 3.566, 20.584], [10.344, 5.168, 17.227], [3.055, 1.704, 24.739], [3.053, 4.145, 24.689], [3.17, 2.954, 20.909], [8.359, 4.506, 20.422], [10.049, 1.705, 24.738], [3.056, 6.955, 24.739], [6.46, 5.118, 21.16], [7.277, 0.487, 18.278], [6.343, 0.1, 14.538], [1.085, 1.006, 16.485], [6.553, 9.395, 24.686], [8.304, 1.387, 22.912], [4.804, 6.634, 22.92], [9.936, 9.145, 13.459], [10.051, 0.269, 23.212], [5.137, 3.195, 20.636], [6.552, 6.953, 24.738], [10.054, 6.955, 24.737], [4.81, 9.358, 22.726], [4.801, 4.107, 22.73], [3.053, 0.269, 23.211], [6.812, 0.293, 21.132], [6.138, 8.335, 20.62], [1.303, 1.382, 22.928], [4.977, 10.118, 20.484], [4.805, 8.103, 24.311], [6.037, 6.025, 16.183], [3.054, 9.396, 24.68], [8.304, 2.853, 24.307], [5.347, 0.79, 17.548], [4.575, 9.62, 18.572], [8.304, 4.111, 22.725], [6.558, 1.702, 24.736], [8.303, 8.104, 24.312], [10.052, 4.147, 24.682], [6.556, 0.267, 23.21], [2.586, 5.531, 20.939], [10.111, 0.308, 21.131], [8.162, 8.258, 20.806], [8.576, 1.254, 20.076], [1.274, 5.848, 15.681], [1.304, 2.855, 24.315], [8.585, 4.669, 18.297], [3.054, 5.517, 23.216], [10.049, 9.396, 24.683], [10.184, 5.362, 21.08], [8.02, 6.596, 19.712], [2.981, 1.341, 15.111], [9.168, 1.663, 15.957], [5.016, 1.455, 19.543], [3.033, 5.481, 13.496], [3.678, 6.524, 17.995], [10.231, 8.17, 15.412], [6.775, 1.342, 15.944], [4.621, 6.582, 20.113], [2.441, 8.065, 20.006], [7.066, 8.792, 15.005], [3.218, 4.198, 17.607], [2.085, 8.63, 14.974], [4.954, 4.4, 19.12], [2.621, 3.644, 15.246], [8.762, 9.507, 19.406], [9.751, 1.386, 18.336], [6.037, 7.195, 14.624], [1.312, 10.189, 18.688], [4.105, 0.627, 11.846], [2.764, 8.44, 17.475], [0.611, 7.133, 18.014]]}, "structure_after_r2SCAN": {"cell_angstrom": [10.5, 10.5, 30.0], "elements": "O O O O O O O O O O Si O O Si O Si O Si Si Si O O Si O Si Si O O O O O O O O O Si Si Si Si O O O O Si Si Si Si O O O O O O Si O Si Si Si O Si Si O O O Si O O O O O O O O O Hf O O Hf O O O O Hf Hf O Hf Hf O O O O O O O Hf Hf Hf O O O Hf O O O O Hf O O O O O Hf Hf O O O O Hf O O O Hf Hf O O Hf Hf O O O Hf O Hf O O Hf Hf O Hf O Hf O O O La La O O O La O La O O La O O O O O Sn O Sn La O", "tags": "111111010110011001101100110001111110100000001100101011010100010101000000212212122222111121121111122112211112221212222211212122112222211111212211111111111111111111111", "positions_angstrom": [[0.58, 2.783, 11.529], [2.102, 2.26, 18.751], [9.46, 10.233, 11.112], [1.305, 0.482, 10.244], [0.776, 4.432, 13.516], [2.586, 7.578, 12.342], [4.453, 9.65, 7.023], [4.72, 8.091, 13.858], [8.537, 1.467, 6.574], [8.321, 7.142, 10.69], [2.945, 6.043, 11.933], [7.376, 3.233, 5.261], [0.946, 4.693, 7.263], [3.173, 8.501, 13.567], [5.638, 0.023, 10.76], [6.876, 3.673, 9.184], [5.668, 2.308, 6.786], [8.495, 9.465, 17.843], [1.62, 2.055, 10.521], [7.638, 4.477, 6.302], [7.481, 4.71, 10.222], [6.957, 2.118, 9.697], [7.037, 1.801, 6.046], [3.736, 7.984, 9.082], [1.28, 1.088, 18.038], [10.376, 10.291, 9.81], [4.227, 7.091, 6.675], [0.634, 2.072, 6.854], [2.06, 8.692, 7.156], [1.731, 5.238, 11.224], [3.057, 10.035, 12.96], [4.114, 5.982, 10.81], [7.508, 9.085, 12.316], [8.51, 0.493, 13.634], [9.694, 5.026, 11.407], [10.15, 5.696, 7.287], [0.554, 4.362, 11.921], [1.544, 3.213, 7.592], [5.978, 0.838, 9.433], [6.539, 0.26, 5.669], [0.088, 8.867, 8.988], [5.784, 6.479, 8.652], [7.687, 3.846, 7.8], [4.573, 2.698, 7.912], [7.141, 7.632, 11.697], [4.845, 7.059, 9.85], [0.469, 8.68, 7.406], [9.09, 5.178, 6.161], [5.798, 7.887, 10.835], [5.279, 3.87, 8.827], [6.95, 6.536, 12.878], [10.352, 9.984, 6.631], [3.074, 2.114, 11.258], [8.977, 9.799, 12.617], [9.738, 0.863, 8.761], [2.096, 4.751, 14.45], [5.798, 6.813, 7.044], [8.8, 5.672, 10.238], [4.536, 1.378, 8.868], [9.944, 0.983, 7.161], [3.575, 8.362, 7.493], [4.952, 10.195, 15.846], [6.461, 5.6, 6.215], [5.245, 1.162, 13.415], [6.073, 9.755, 6.886], [7.612, 8.12, 17.68], [9.519, 5.755, 8.78], [6.605, 8.215, 6.734], [3.15, 3.108, 7.251], [6.627, 10.364, 8.302], [1.504, 2.949, 9.18], [10.481, 7.232, 6.889], [5.349, 1.314, 22.826], [10.6, 3.458, 16.133], [1.847, 8.035, 24.215], [1.844, 9.289, 22.632], [7.761, 2.734, 20.157], [7.096, 5.45, 23.115], [9.308, 6.276, 16.316], [1.849, 6.564, 22.828], [7.095, 4.076, 24.585], [8.843, 9.291, 22.632], [10.596, 5.452, 23.115], [5.348, 2.783, 24.217], [3.586, 10.428, 21.037], [1.775, 9.559, 20.553], [7.852, 6.154, 17.588], [10.314, 2.814, 20.485], [8.846, 6.566, 22.825], [9.515, 9.653, 16.605], [4.491, 2.135, 16.881], [1.85, 4.038, 22.635], [10.86, 7.987, 20.735], [1.578, 4.706, 18.759], [1.502, 6.561, 19.85], [1.84, 3.508, 20.476], [10.763, 5.057, 17.17], [3.598, 1.636, 24.643], [3.596, 4.077, 24.594], [3.711, 2.939, 20.738], [8.881, 4.429, 20.365], [10.592, 1.637, 24.642], [3.598, 6.887, 24.643], [6.976, 5.068, 21.063], [7.703, 0.377, 18.116], [6.589, 0.01, 14.462], [1.424, 0.92, 16.416], [7.096, 9.327, 24.59], [8.847, 1.319, 22.817], [5.347, 6.566, 22.824], [10.042, 8.816, 13.275], [10.594, 0.201, 23.116], [5.676, 3.19, 20.509], [7.095, 6.885, 24.642], [10.596, 6.887, 24.641], [5.353, 9.29, 22.63], [5.344, 4.038, 22.634], [3.596, 0.201, 23.115], [7.346, 0.24, 21.041], [6.667, 8.282, 20.528], [1.846, 1.314, 22.832], [5.51, 10.078, 20.401], [5.348, 8.035, 24.215], [6.432, 5.859, 16.105], [3.597, 9.328, 24.584], [8.846, 2.785, 24.211], [5.748, 0.735, 17.48], [5.042, 9.556, 18.516], [8.847, 4.043, 22.629], [7.101, 1.634, 24.64], [8.846, 8.036, 24.216], [10.595, 4.079, 24.586], [7.099, 0.198, 23.114], [3.111, 5.487, 20.819], [10.64, 0.224, 21.038], [8.701, 8.157, 20.729], [9.078, 1.173, 20.046], [1.598, 5.774, 15.607], [1.846, 2.787, 24.219], [9.021, 4.535, 18.243], [3.597, 5.449, 23.12], [10.592, 9.328, 24.588], [10.729, 5.282, 20.981], [8.561, 6.502, 19.632], [3.294, 1.275, 15.119], [9.433, 1.583, 15.99], [5.549, 1.412, 19.458], [3.222, 5.35, 13.378], [4.151, 6.512, 17.866], [10.525, 8.022, 15.308], [7.047, 1.287, 15.83], [5.111, 6.58, 20.009], [2.934, 8.005, 19.882], [7.303, 8.716, 14.997], [3.732, 4.213, 17.492], [2.344, 8.571, 14.945], [5.546, 4.396, 18.963], [2.896, 3.556, 15.15], [9.202, 9.427, 19.314], [10.17, 1.3, 18.286], [6.284, 7.118, 14.636], [1.779, 10.141, 18.615], [4.206, 0.663, 11.86], [3.194, 8.432, 17.374], [1.041, 7.073, 17.927]]}, "run_times": ["melt and quench of 2 cells with the learned potential PET-MAD, 64 runs (165 atoms): 2,073 to 5,273 s each on 4 vCPUs (AMD EPYC, Intel Xeon).", "r²SCAN relaxation, 128 runs (165 atoms): 131 to 2,076 s each on 16 vCPUs (AMD EPYC, Intel Xeon).", "HSE06 single point, 4 runs (165 atoms): 405 to 463 s each on 16 vCPUs (AMD EPYC)."]}